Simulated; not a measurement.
{"formula": "Ba3LaO4", "space_group": "C2/m", "property": "Bader charges", "method": {"name": "r²SCAN, with Bader's analysis of the density", "program": "our DFT code", "known_error": "In our tests on over 100 crystals, our DFT code's and VASP's mean charges of an element differed by 0.01 e in the median, and by about 0.3 e at most, in perchlorates, where our DFT code's match a calculation with all the electrons."}, "notes": ["A Bader charge is not an oxidation state: in a salt it's usually smaller, and in an alloy it also counts how the atoms share the space.", "Our own script averages the atoms' charges, and gives any maximum of the density on a bond between two like atoms of a non-metal or metalloid to those atoms.", "Electrons between the atoms, as in an electride, count as an atom's unless the density has a maximum there."], "values": {"mean_charges_e": {"Ba": 1.32, "La": 1.94, "O": -1.47}, "mean_basin_volumes_Å3": {"Ba": 25.2, "La": 20.0, "O": 15.9}}, "structure": {"cell": {"a": 12.769, "b": 3.802, "c": 6.685, "beta": 100.61}, "sites": [["Ba", "2a", 0, 0, 0], ["Ba", "4i", 0.2509, 0, 0.7499], ["La", "2d", 0, 0.5, 0.5], ["O", "4i", 0.1083, 0, 0.395], ["O", "4i", 0.3815, 0, 0.1571]], "relaxed_in": "r²SCAN", "starting_structure": "a calculated one, made by putting other elements into a structure from the Materials Project or the Crystallography Open Database and relaxing it with the learned potential PET-OMat"}, "ground_state": {"method": "r²SCAN", "program": "our DFT code", "energy_above_hull_meV_per_atom": 25, "magnetic_order": "none"}, "run_times": {"this_property": ["Our DFT code, r²SCAN single point with Bader charges (8 atoms, 640 k-points): 9 s on 16 vCPUs (AMD EPYC)."]}}